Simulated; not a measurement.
{"formula": "Mg4Zn3", "space_group": "P6/mmm", "property": "Bader charges", "method": {"name": "r²SCAN, with Bader's analysis of the density", "program": "our DFT code", "known_error": "In our tests on over 100 crystals, our DFT code's and VASP's mean charges of an element differed by 0.01 e in the median, and by about 0.3 e at most, in perchlorates, where our DFT code's match a calculation with all the electrons."}, "notes": ["A Bader charge is not an oxidation state: in a salt it's usually smaller, and in an alloy it also counts how the atoms share the space.", "Our own script averages the atoms' charges, and gives any maximum of the density on a bond between two like atoms of a non-metal or metalloid to those atoms.", "Electrons between the atoms, as in an electride, count as an atom's unless the density has a maximum there."], "caution": "Some of these results are doubtful; see the notes after them.", "values": {"mean_charges_e": {"Mg": null, "Zn": -1.03}, "mean_basin_volumes_Å3": {"Mg": 9.9, "Zn": 24.2}, "electrons_outside_the_atoms_per_formula_unit": null}, "structure": {"cell": {"a": 5.134, "c": 5.612}, "sites": [["Mg", "2c", "1/3", "2/3", 0], ["Mg", "2e", 0, 0, 0.2497], ["Zn", "3g", 0.5, 0, 0.5]], "relaxed_in": "r²SCAN", "starting_structure": "a calculated one from the Alexandria database"}, "ground_state": {"method": "r²SCAN", "program": "our DFT code", "energy_above_hull_meV_per_atom": 33, "magnetic_order": "none"}, "notes_on_the_results": {"notes": ["The density has maxima away from the nuclei, whose 1.67 electrons per formula unit belong to no atom.", "Some are so faint that a small change of the density could remove them. Mg has +1.19 e with them and about +0.77 without, so its charge is not settled.", "The basins leave out 12% of the cell, where the density is under 0.001 electrons per bohr³ or belongs to no atom."]}, "run_times": {"this_property": ["Our DFT code, r²SCAN single point with Bader charges (7 atoms, 900 k-points): 16 s on 4 vCPUs (AMD EPYC)."]}}